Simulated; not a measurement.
{"material": "amorphous CaMgO₂ on GaN", "family": "amorphous insulators on GaN and silicon carbide", "design": {"channel": "GaN", "host": "Ca", "guest": "Mg", "share": 0.5, "nitrogen": 0}, "what": "one periodic stack of amorphous CaMgO₂ and GaN(0001), with two interfaces", "formula": "Ca32Ga120Mg32H18N120O73", "method": "Quenched from the melt with the learned potential PET-MAD, and partly relaxed in r²SCAN with the channel's inner planes held. The barriers use this stack's line-up, HSE06 edges for the channel, and dielectric-dependent PBE0 edges for the vibrating glass. The channel is two mirrored halves, whose backs are capped with hydrogen and face each other across a gap.", "check_against_measurements": {"summary": "Barriers for holes were compared with 18 photoemission values from three groups, mostly of simple oxides on GaN. A change of insulator within one group's values was 0.63 eV off, against 1.03 eV for predicting no change, but among the metal oxides alone it was hardly better than predicting no change. Barriers for electrons failed the same check (1.6 eV off, no better than no change), and oxynitrides, the interface's own dipole and the other properties are unchecked.", "properties": {"barrier for holes": {"bar": "missed, with an error in a change of 0.63 eV, where 0.5 was allowed and predicting no change gives 1.03", "least_change_taken_as_resolved": "0.65 eV"}}, "failed": {"barrier for electrons": "an error in a change of 1.63 eV, against a bar of 0.50 and 1.60 for predicting no change"}}, "known_limit": "Against 12 measured cases on GaN and SiC, ten of this method's conduction edges were within about 0.8 eV, as often high as low. MgO's was about 3 eV too low, and that of an oxide of Al and Ti 1.5 eV too high. So a change in the barrier for electrons between insulators was no better than predicting none.", "caveats": ["By our own rule, a cell is partly crystallised if its cations' strongest Bragg peak is over half a perfect crystal's. Glassy ones have 0.15 to 0.4 of it, and some lie between.", "The hybrid's gaps of these glasses can miss those of real films by about 2 eV either way. Silica's is 9.9 eV against a measured 8.9 (Afanas'ev and Stesmans, 2000), and MgO's barriers on GaN are 2.3 eV for holes and 0.1 for electrons, against a measured 1.2 and 2.8 (Supardan and colleagues, 2019)."], "against_photoemission": "This very pair wasn't compared. In the check's MgO on GaN, the insulator's conduction edge over the channel's valence edge is 2.91 eV below one group's measured value, and the barrier for holes is 1.12 eV above one group's measured value. This design may miss by another amount.", "quench_ps": 13.8, "partly_crystallised": false, "strongest_bragg_peak_of_the_cations": 0.18, "barriers_ev": {"electrons": 0.726, "holes": 1.396}, "r2scan_gap_at_one_k_point_ev": 1.674, "largest_force_left_ev_angstrom": 0.063, "structure_from_learned_potential": {"lattice_angstrom": [[9.567, 5.524, 0.0], [-9.567, 5.524, 0.0], [0.0, 0.0, 50.153]], "sites_fractional": [["Ga", 0.0047, 0.502, 0.5596], ["Ga", 0.167, 0.8349, 0.5587], ["Ga", 0.0075, 0.0028, 0.5574], ["Ga", 0.17, 0.3354, 0.5616], ["Ga", 0.3356, 0.6691, 0.5603], ["Ga", 0.3387, 0.1676, 0.5617], ["Ga", 0.5019, 0.5017, 0.559], ["Ga", 0.6685, 0.8339, 0.5589], ["Ga", 0.5051, 0.0029, 0.5594], ["Ga", 0.6714, 0.3351, 0.5591], ["Ga", 0.8356, 0.6688, 0.5589], ["Ga", 0.8374, 0.1701, 0.5589], ["N", 0.17, 0.6689, 0.5466], ["N", 0.3369, 0.0022, 0.5471], ["N", 0.1757, 0.1727, 0.5472], ["N", 0.3342, 0.5017, 0.5472], ["N", 0.5021, 0.8347, 0.5468], ["N", 0.5024, 0.3337, 0.5473], ["N", 0.6683, 0.6679, 0.5462], ["N", 0.8364, 0.0018, 0.5465], ["N", 0.6701, 0.1679, 0.5462], ["N", 0.8377, 0.5021, 0.5465], ["N", 0.0017, 0.8335, 0.5456], ["N", 0.0048, 0.3352, 0.547], ["Ga", 0.1672, 0.6668, 0.5078], ["Ga", 0.3339, 0.0008, 0.5081], ["Ga", 0.1689, 0.1686, 0.5081], ["Ga", 0.3329, 0.5001, 0.5082], ["Ga", 0.4999, 0.8332, 0.5079], ["Ga", 0.4999, 0.3329, 0.5081], ["Ga", 0.6669, 0.6668, 0.5075], ["Ga", 0.8334, 0.0002, 0.5077], ["Ga", 0.6671, 0.1667, 0.5076], ["Ga", 0.8341, 0.5003, 0.5078], ["Ga", 0.0001, 0.8329, 0.5072], ["Ga", 0.0011, 0.3337, 0.508], ["N", 0.0, 0.5, 0.4949], ["N", 0.1667, 0.8333, 0.4949], ["N", 0.0, 0.0, 0.4949], ["N", 0.1667, 0.3333, 0.4949], ["N", 0.3333, 0.6667, 0.4949], ["N", 0.3333, 0.1667, 0.4949], ["N", 0.5, 0.5, 0.4949], ["N", 0.6667, 0.8333, 0.4949], ["N", 0.5, 0.0, 0.4949], ["N", 0.6667, 0.3333, 0.4949], ["N", 0.8333, 0.6667, 0.4949], ["N", 0.8333, 0.1667, 0.4949], ["Ga", 0.0, 0.5, 0.4559], ["Ga", 0.1667, 0.8333, 0.4559], ["Ga", 0.0, 0.0, 0.4559], ["Ga", 0.1667, 0.3333, 0.4559], ["Ga", 0.3333, 0.6667, 0.4559], ["Ga", 0.3333, 0.1667, 0.4559], ["Ga", 0.5, 0.5, 0.4559], ["Ga", 0.6667, 0.8333, 0.4559], ["Ga", 0.5, 0.0, 0.4559], ["Ga", 0.6667, 0.3333, 0.4559], ["Ga", 0.8333, 0.6667, 0.4559], ["Ga", 0.8333, 0.1667, 0.4559], ["N", 0.1667, 0.6667, 0.4431], ["N", 0.3333, 1.0, 0.4431], ["N", 0.1667, 0.1667, 0.4431], ["N", 0.3333, 0.5, 0.4431], ["N", 0.5, 0.8333, 0.4431], ["N", 0.5, 0.3333, 0.4431], ["N", 0.6667, 0.6667, 0.4431], ["N", 0.8333, 1.0, 0.4431], ["N", 0.6667, 0.1667, 0.4431], ["N", 0.8333, 0.5, 0.4431], ["N", 0.0, 0.8333, 0.4431], ["N", 1.0, 0.3333, 0.4431], ["Ga", 0.1667, 0.6667, 0.4041], ["Ga", 0.3333, 1.0, 0.4041], ["Ga", 0.1667, 0.1667, 0.4041], ["Ga", 0.3333, 0.5, 0.4041], ["Ga", 0.5, 0.8333, 0.4041], ["Ga", 0.5, 0.3333, 0.4041], ["Ga", 0.6667, 0.6667, 0.4041], ["Ga", 0.8333, 1.0, 0.4041], ["Ga", 0.6667, 0.1667, 0.4041], ["Ga", 0.8333, 0.5, 0.4041], ["Ga", 0.0, 0.8333, 0.4041], ["Ga", 1.0, 0.3333, 0.4041], ["N", 0.0, 0.5, 0.3913], ["N", 0.1667, 0.8333, 0.3913], ["N", 0.0, 0.0, 0.3913], ["N", 0.1667, 0.3333, 0.3913], ["N", 0.3333, 0.6667, 0.3913], ["N", 0.3333, 0.1667, 0.3913], ["N", 0.5, 0.5, 0.3913], ["N", 0.6667, 0.8333, 0.3913], ["N", 0.5, 0.0, 0.3913], ["N", 0.6667, 0.3333, 0.3913], ["N", 0.8333, 0.6667, 0.3913], ["N", 0.8333, 0.1667, 0.3913], ["Ga", 0.0, 0.5, 0.3523], ["Ga", 0.1667, 0.8333, 0.3523], ["Ga", 0.0, 0.0, 0.3523], ["Ga", 0.1667, 0.3333, 0.3523], ["Ga", 0.3333, 0.6667, 0.3523], ["Ga", 0.3333, 0.1667, 0.3523], ["Ga", 0.5, 0.5, 0.3523], ["Ga", 0.6667, 0.8333, 0.3523], ["Ga", 0.5, 0.0, 0.3523], ["Ga", 0.6667, 0.3333, 0.3523], ["Ga", 0.8333, 0.6667, 0.3523], ["Ga", 0.8333, 0.1667, 0.3523], ["N", 0.1667, 0.6667, 0.3395], ["N", 0.3333, 1.0, 0.3395], ["N", 0.1667, 0.1667, 0.3395], ["N", 0.3333, 0.5, 0.3395], ["N", 0.5, 0.8333, 0.3395], ["N", 0.5, 0.3333, 0.3395], ["N", 0.6667, 0.6667, 0.3395], ["N", 0.8333, 1.0, 0.3395], ["N", 0.6667, 0.1667, 0.3395], ["N", 0.8333, 0.5, 0.3395], ["N", 0.0, 0.8333, 0.3395], ["N", 1.0, 0.3333, 0.3395], ["H", 0.3333, 1.0, 0.3192], ["H", 0.1667, 0.1667, 0.3192], ["H", 0.3333, 0.5, 0.3192], ["H", 0.5, 0.8333, 0.3192], ["H", 0.6667, 0.6667, 0.3192], ["H", 0.6667, 0.1667, 0.3192], ["H", 0.8333, 0.5, 0.3192], ["H", 0.0, 0.8333, 0.3192], ["H", 1.0, 0.3333, 0.3192], ["Ga", 0.0081, 0.5009, 0.9997], ["Ga", 0.1624, 0.8267, 0.9981], ["Ga", 0.0034, 0.0068, 0.9992], ["Ga", 0.1658, 0.3365, 0.01], ["Ga", 0.3354, 0.6715, 0.9989], ["Ga", 0.3374, 0.1697, 0.9956], ["Ga", 0.4889, 0.4907, 0.9982], ["Ga", 0.6728, 0.8329, 0.9969], ["Ga", 0.5016, 0.0011, 0.0055], ["Ga", 0.6683, 0.3398, 0.9967], ["Ga", 0.8321, 0.666, 0.0064], ["Ga", 0.8276, 0.1592, 0.9987], ["N", 0.1696, 0.6686, 0.0136], ["N", 0.3303, 0.9989, 0.0109], ["N", 0.1739, 0.1707, 0.0132], ["N", 0.3336, 0.5057, 0.0141], ["N", 0.5074, 0.836, 0.0124], ["N", 0.4997, 0.3314, 0.0119], ["N", 0.6599, 0.6592, 0.0122], ["N", 0.8339, 0.9972, 0.0129], ["N", 0.6661, 0.1722, 0.0125], ["N", 0.8388, 0.5009, 0.0125], ["N", 0.0, 0.8365, 0.0125], ["N", 0.993, 0.3273, 0.014], ["Ga", 0.1673, 0.6671, 0.0516], ["Ga", 0.3315, 0.0002, 0.0512], ["Ga", 0.1681, 0.1646, 0.0524], ["Ga", 0.3364, 0.5035, 0.0529], ["Ga", 0.5014, 0.8326, 0.0517], ["Ga", 0.4999, 0.3326, 0.0505], ["Ga", 0.664, 0.6659, 0.0517], ["Ga", 0.8331, 0.9994, 0.0511], ["Ga", 0.668, 0.1692, 0.0517], ["Ga", 0.8336, 0.4981, 0.0519], ["Ga", 0.0016, 0.8352, 0.052], ["Ga", 0.9964, 0.3324, 0.0529], ["N", 0.0, 0.5, 0.0645], ["N", 0.1667, 0.8333, 0.0645], ["N", 0.0, 0.0, 0.0645], ["N", 0.1667, 0.3333, 0.0645], ["N", 0.3333, 0.6667, 0.0645], ["N", 0.3333, 0.1667, 0.0645], ["N", 0.5, 0.5, 0.0645], ["N", 0.6667, 0.8333, 0.0645], ["N", 0.5, 0.0, 0.0645], ["N", 0.6667, 0.3333, 0.0645], ["N", 0.8333, 0.6667, 0.0645], ["N", 0.8333, 0.1667, 0.0645], ["Ga", 0.0, 0.5, 0.1036], ["Ga", 0.1667, 0.8333, 0.1036], ["Ga", 0.0, 0.0, 0.1036], ["Ga", 0.1667, 0.3333, 0.1036], ["Ga", 0.3333, 0.6667, 0.1036], ["Ga", 0.3333, 0.1667, 0.1036], ["Ga", 0.5, 0.5, 0.1036], ["Ga", 0.6667, 0.8333, 0.1036], ["Ga", 0.5, 0.0, 0.1036], ["Ga", 0.6667, 0.3333, 0.1036], ["Ga", 0.8333, 0.6667, 0.1036], ["Ga", 0.8333, 0.1667, 0.1036], ["N", 0.1667, 0.6667, 0.1163], ["N", 0.3333, 1.0, 0.1163], ["N", 0.1667, 0.1667, 0.1163], ["N", 0.3333, 0.5, 0.1163], ["N", 0.5, 0.8333, 0.1163], ["N", 0.5, 0.3333, 0.1163], ["N", 0.6667, 0.6667, 0.1163], ["N", 0.8333, 1.0, 0.1163], ["N", 0.6667, 0.1667, 0.1163], ["N", 0.8333, 0.5, 0.1163], ["N", 0.0, 0.8333, 0.1163], ["N", 1.0, 0.3333, 0.1163], ["Ga", 0.1667, 0.6667, 0.1554], ["Ga", 0.3333, 1.0, 0.1554], ["Ga", 0.1667, 0.1667, 0.1554], ["Ga", 0.3333, 0.5, 0.1554], ["Ga", 0.5, 0.8333, 0.1554], ["Ga", 0.5, 0.3333, 0.1554], ["Ga", 0.6667, 0.6667, 0.1554], ["Ga", 0.8333, 1.0, 0.1554], ["Ga", 0.6667, 0.1667, 0.1554], ["Ga", 0.8333, 0.5, 0.1554], ["Ga", 0.0, 0.8333, 0.1554], ["Ga", 1.0, 0.3333, 0.1554], ["N", 0.0, 0.5, 0.1681], ["N", 0.1667, 0.8333, 0.1681], ["N", 0.0, 0.0, 0.1681], ["N", 0.1667, 0.3333, 0.1681], ["N", 0.3333, 0.6667, 0.1681], ["N", 0.3333, 0.1667, 0.1681], ["N", 0.5, 0.5, 0.1681], ["N", 0.6667, 0.8333, 0.1681], ["N", 0.5, 0.0, 0.1681], ["N", 0.6667, 0.3333, 0.1681], ["N", 0.8333, 0.6667, 0.1681], ["N", 0.8333, 0.1667, 0.1681], ["Ga", 0.0, 0.5, 0.2071], ["Ga", 0.1667, 0.8333, 0.2071], ["Ga", 0.0, 0.0, 0.2071], ["Ga", 0.1667, 0.3333, 0.2071], ["Ga", 0.3333, 0.6667, 0.2071], ["Ga", 0.3333, 0.1667, 0.2071], ["Ga", 0.5, 0.5, 0.2071], ["Ga", 0.6667, 0.8333, 0.2071], ["Ga", 0.5, 0.0, 0.2071], ["Ga", 0.6667, 0.3333, 0.2071], ["Ga", 0.8333, 0.6667, 0.2071], ["Ga", 0.8333, 0.1667, 0.2071], ["N", 0.1667, 0.6667, 0.2199], ["N", 0.3333, 1.0, 0.2199], ["N", 0.1667, 0.1667, 0.2199], ["N", 0.3333, 0.5, 0.2199], ["N", 0.5, 0.8333, 0.2199], ["N", 0.5, 0.3333, 0.2199], ["N", 0.6667, 0.6667, 0.2199], ["N", 0.8333, 1.0, 0.2199], ["N", 0.6667, 0.1667, 0.2199], ["N", 0.8333, 0.5, 0.2199], ["N", 0.0, 0.8333, 0.2199], ["N", 1.0, 0.3333, 0.2199], ["H", 0.3333, 1.0, 0.2402], ["H", 0.1667, 0.1667, 0.2402], ["H", 0.3333, 0.5, 0.2402], ["H", 0.5, 0.8333, 0.2402], ["H", 0.6667, 0.6667, 0.2402], ["H", 0.6667, 0.1667, 0.2402], ["H", 0.8333, 0.5, 0.2402], ["H", 0.0, 0.8333, 0.2402], ["H", 1.0, 0.3333, 0.2402], ["Ca", 0.7252, 0.184, 0.6759], ["Mg", 0.8945, 0.321, 0.7367], ["Ca", 0.1081, 0.4669, 0.7819], ["O", 0.5236, 0.1202, 0.8542], ["Ca", 0.3709, 0.1714, 0.6745], ["O", 0.3363, 0.561, 0.6937], ["O", 0.2811, 0.6809, 0.7561], ["O", 0.6522, 0.4361, 0.8557], ["Mg", 0.3668, 0.2816, 0.7379], ["O", 0.7982, 0.1368, 0.9638], ["O", 0.3362, 0.4239, 0.8688], ["O", 0.7193, 0.8268, 0.6914], ["Mg", 0.9416, 0.6095, 0.7273], ["Ca", 0.8747, 0.3331, 0.941], ["Ca", 0.8329, 0.5152, 0.6681], ["Ca", 0.3744, 0.1001, 0.7812], ["Ca", 0.0286, 0.9111, 0.8734], ["Mg", 0.508, 0.8457, 0.6157], ["O", 0.8277, 0.6642, 0.5956], ["O", 0.098, 0.3789, 0.7338], ["Mg", 0.1315, 0.9923, 0.7366], ["O", 0.0125, 0.0067, 0.5935], ["Ca", 0.4503, 0.4661, 0.7939], ["O", 0.9823, 0.2041, 0.7824], ["Ca", 0.8138, 0.6376, 0.9256], ["O", 0.2325, 0.9656, 0.8945], ["Mg", 0.2963, 0.2694, 0.8469], ["O", 0.513, 0.0088, 0.5967], ["Ca", 0.4457, 0.7925, 0.6733], ["O", 0.4757, 0.9093, 0.7107], ["O", 0.0124, 0.6481, 0.6419], ["O", 0.7063, 0.7796, 0.7492], ["Mg", 0.6238, 0.5805, 0.7455], ["O", 0.0051, 0.4215, 0.8612], ["Ca", 0.0844, 0.287, 0.8795], ["Ca", 0.6994, 0.3112, 0.8831], ["Mg", 0.016, 0.5543, 0.8881], ["O", 0.3509, 0.6912, 0.9635], ["O", 0.042, 0.7128, 0.863], ["O", 0.6858, 0.3332, 0.5955], ["O", 0.6833, 0.3773, 0.9614], ["O", 0.4226, 0.4722, 0.748], ["O", 0.4998, 0.2732, 0.9033], ["Ca", 0.2516, 0.5696, 0.8455], ["O", 0.5619, 0.2147, 0.6951], ["O", 0.4263, 0.4529, 0.9638], ["O", 0.7157, 0.1448, 0.7414], ["O", 0.8957, 0.4736, 0.7567], ["O", 0.6395, 0.006, 0.6464], ["Ca", 0.1225, 0.7654, 0.776], ["O", 0.3051, 0.9805, 0.7405], ["O", 0.5792, 0.9233, 0.8032], ["O", 0.2102, 0.1536, 0.7628], ["Mg", 0.337, 0.9791, 0.6116], ["Ca", 0.9913, 0.8364, 0.6209], ["Mg", 0.7203, 0.8885, 0.6553], ["O", 0.2582, 0.2201, 0.7048], ["O", 0.1658, 0.8395, 0.5955], ["O", 0.6925, 0.8089, 0.9619], ["O", 0.3487, 0.1578, 0.5996], ["Mg", 0.4061, 0.1063, 0.8838], ["O", 0.8622, 0.3947, 0.703], ["O", 0.1051, 0.1304, 0.8512], ["O", 0.7132, 0.2998, 0.8065], ["O", 0.3858, 0.2548, 0.8153], ["Mg", 0.5669, 0.281, 0.8305], ["Mg", 0.1684, 0.6839, 0.6129], ["O", 0.0207, 0.2325, 0.9207], ["Mg", 0.7151, 0.4015, 0.7752], ["O", 0.1192, 0.688, 0.7054], ["Mg", 0.8408, 0.8123, 0.7207], ["Mg", 0.8463, 0.002, 0.6062], ["Mg", 0.2685, 0.368, 0.6808], ["Mg", 0.0645, 0.1936, 0.7474], ["O", 0.3246, 0.796, 0.8516], ["O", 0.3353, 0.1741, 0.959], ["Ca", 0.9923, 0.334, 0.6227], ["Mg", 0.5128, 0.0912, 0.7274], ["Mg", 0.5227, 0.4488, 0.8836], ["O", 0.3172, 0.8978, 0.8018], ["O", 0.672, 0.8366, 0.5963], ["O", 0.1337, 0.7959, 0.9627], ["O", 0.3361, 0.6809, 0.5973], ["Ca", 0.3499, 0.5156, 0.6209], ["O", 0.5449, 0.2815, 0.7496], ["O", 0.9036, 0.9763, 0.6417], ["Mg", 0.516, 0.3526, 0.9407], ["O", 0.8373, 0.1643, 0.5962], ["O", 0.0854, 0.3043, 0.664], ["O", 0.0387, 0.8718, 0.8068], ["Mg", 0.68, 0.3672, 0.7184], ["Ca", 0.0291, 0.0786, 0.6791], ["O", 0.1733, 0.009, 0.6548], ["O", 0.678, 0.5527, 0.7821], ["Ca", 0.5307, 0.3565, 0.6195], ["Mg", 0.1602, 0.7897, 0.8292], ["O", 0.7951, 0.3302, 0.642], ["Ca", 0.8904, 0.5047, 0.8337], ["O", 0.1856, 0.6539, 0.9086], ["Ca", 0.5014, 0.6537, 0.9402], ["O", 0.7386, 0.5699, 0.7135], ["O", 0.9357, 0.867, 0.9138], ["Ca", 0.1732, 0.1637, 0.621], ["O", 0.5063, 0.5088, 0.5957], ["Ca", 0.1514, 0.9638, 0.9368], ["Ca", 0.1649, 0.8133, 0.6678], ["O", 0.8529, 0.4688, 0.9096], ["Ca", 0.5812, 0.5905, 0.6759], ["O", 0.3276, 0.8314, 0.6401], ["Ca", 0.8625, 0.0031, 0.9378], ["O", 0.5912, 0.5453, 0.9171], ["Mg", 0.6647, 0.6663, 0.6131], ["O", 0.0407, 0.0511, 0.9644], ["O", 0.044, 0.4855, 0.9653], ["O", 0.5457, 0.712, 0.6427], ["Ca", 0.0943, 0.1007, 0.8052], ["O", 0.9734, 0.0224, 0.7234], ["Mg", 0.3979, 0.7633, 0.7901], ["Mg", 0.8457, 0.5071, 0.6122], ["O", 0.3258, 0.5642, 0.8045], ["Mg", 0.468, 0.9515, 0.8312], ["Mg", 0.2913, 0.8055, 0.7272], ["Mg", 0.231, 0.7985, 0.8835], ["Ca", 0.0896, 0.4752, 0.6916], ["Ca", 0.8356, 0.7771, 0.7828], ["O", 0.6974, 0.5558, 0.6428], ["O", 0.1715, 0.3387, 0.5988], ["Mg", 0.3045, 0.5394, 0.7337], ["Ca", 0.6748, 0.9314, 0.7275], ["O", 0.0797, 0.6106, 0.809], ["O", 0.9825, 0.7905, 0.7441], ["Mg", 0.6819, 0.1669, 0.6142], ["Mg", 0.1787, 0.6583, 0.9467], ["Ca", 0.7478, 0.1272, 0.7886], ["O", 0.0129, 0.5106, 0.5965], ["O", 0.3833, 0.358, 0.6524], ["Ca", 0.1894, 0.274, 0.9497]]}, "structure_after_r2scan": {"lattice_angstrom": [[9.567, 5.524, 0.0], [-9.567, 5.524, 0.0], [0.0, 0.0, 50.153]], "sites_fractional": [["Ga", 0.0034, 0.502, 0.5595], ["Ga", 0.1665, 0.8349, 0.5587], ["Ga", 0.003, 0.0019, 0.5588], ["Ga", 0.1686, 0.3354, 0.5612], ["Ga", 0.3347, 0.6696, 0.56], ["Ga", 0.338, 0.1668, 0.5613], ["Ga", 0.5022, 0.5018, 0.5586], ["Ga", 0.6677, 0.8336, 0.5591], ["Ga", 0.5032, 0.0022, 0.5596], ["Ga", 0.6713, 0.3347, 0.559], ["Ga", 0.8346, 0.6681, 0.559], ["Ga", 0.8368, 0.1681, 0.5591], ["N", 0.1688, 0.6688, 0.5465], ["N", 0.3361, 0.0019, 0.5469], ["N", 0.1729, 0.1705, 0.5476], ["N", 0.3339, 0.5017, 0.5472], ["N", 0.5016, 0.8351, 0.5468], ["N", 0.502, 0.3333, 0.5472], ["N", 0.6682, 0.6682, 0.5461], ["N", 0.8349, 0.0009, 0.5464], ["N", 0.6696, 0.1671, 0.5465], ["N", 0.8369, 0.5021, 0.5464], ["N", 0.0008, 0.8346, 0.5461], ["N", 0.0032, 0.3348, 0.547], ["Ga", 0.167, 0.6669, 0.5078], ["Ga", 0.3339, 0.0007, 0.508], ["Ga", 0.1682, 0.1678, 0.5084], ["Ga", 0.3329, 0.5001, 0.5082], ["Ga", 0.5, 0.8335, 0.508], ["Ga", 0.4998, 0.3328, 0.5081], ["Ga", 0.6671, 0.6671, 0.5076], ["Ga", 0.8334, 0.0, 0.5077], ["Ga", 0.667, 0.1665, 0.5078], ["Ga", 0.834, 0.5004, 0.5078], ["Ga", 0.9999, 0.8334, 0.5076], ["Ga", 0.0008, 0.3336, 0.5081], ["N", 0.0, 0.5, 0.4949], ["N", 0.1667, 0.8333, 0.4949], ["N", 0.0, 0.0, 0.4949], ["N", 0.1667, 0.3333, 0.4949], ["N", 0.3333, 0.6667, 0.4949], ["N", 0.3333, 0.1667, 0.4949], ["N", 0.5, 0.5, 0.4949], ["N", 0.6667, 0.8333, 0.4949], ["N", 0.5, 0.0, 0.4949], ["N", 0.6667, 0.3333, 0.4949], ["N", 0.8333, 0.6667, 0.4949], ["N", 0.8333, 0.1667, 0.4949], ["Ga", 0.0, 0.5, 0.4559], ["Ga", 0.1667, 0.8333, 0.4559], ["Ga", 0.0, 0.0, 0.4559], ["Ga", 0.1667, 0.3333, 0.4559], ["Ga", 0.3333, 0.6667, 0.4559], ["Ga", 0.3333, 0.1667, 0.4559], ["Ga", 0.5, 0.5, 0.4559], ["Ga", 0.6667, 0.8333, 0.4559], ["Ga", 0.5, 0.0, 0.4559], ["Ga", 0.6667, 0.3333, 0.4559], ["Ga", 0.8333, 0.6667, 0.4559], ["Ga", 0.8333, 0.1667, 0.4559], ["N", 0.1667, 0.6667, 0.4431], ["N", 0.3333, 1.0, 0.4431], ["N", 0.1667, 0.1667, 0.4431], ["N", 0.3333, 0.5, 0.4431], ["N", 0.5, 0.8333, 0.4431], ["N", 0.5, 0.3333, 0.4431], ["N", 0.6667, 0.6667, 0.4431], ["N", 0.8333, 1.0, 0.4431], ["N", 0.6667, 0.1667, 0.4431], ["N", 0.8333, 0.5, 0.4431], ["N", 0.0, 0.8333, 0.4431], ["N", 1.0, 0.3333, 0.4431], ["Ga", 0.1667, 0.6667, 0.4041], ["Ga", 0.3333, 1.0, 0.4041], ["Ga", 0.1667, 0.1667, 0.4041], ["Ga", 0.3333, 0.5, 0.4041], ["Ga", 0.5, 0.8333, 0.4041], ["Ga", 0.5, 0.3333, 0.4041], ["Ga", 0.6667, 0.6667, 0.4041], ["Ga", 0.8333, 1.0, 0.4041], ["Ga", 0.6667, 0.1667, 0.4041], ["Ga", 0.8333, 0.5, 0.4041], ["Ga", 0.0, 0.8333, 0.4041], ["Ga", 1.0, 0.3333, 0.4041], ["N", 0.0, 0.5, 0.3913], ["N", 0.1667, 0.8333, 0.3913], ["N", 0.0, 0.0, 0.3913], ["N", 0.1667, 0.3333, 0.3913], ["N", 0.3333, 0.6667, 0.3913], ["N", 0.3333, 0.1667, 0.3913], ["N", 0.5, 0.5, 0.3913], ["N", 0.6667, 0.8333, 0.3913], ["N", 0.5, 0.0, 0.3913], ["N", 0.6667, 0.3333, 0.3913], ["N", 0.8333, 0.6667, 0.3913], ["N", 0.8333, 0.1667, 0.3913], ["Ga", 0.0, 0.5, 0.3523], ["Ga", 0.1667, 0.8333, 0.3523], ["Ga", 0.0, 0.0, 0.3523], ["Ga", 0.1667, 0.3333, 0.3523], ["Ga", 0.3333, 0.6667, 0.3523], ["Ga", 0.3333, 0.1667, 0.3523], ["Ga", 0.5, 0.5, 0.3523], ["Ga", 0.6667, 0.8333, 0.3523], ["Ga", 0.5, 0.0, 0.3523], ["Ga", 0.6667, 0.3333, 0.3523], ["Ga", 0.8333, 0.6667, 0.3523], ["Ga", 0.8333, 0.1667, 0.3523], ["N", 0.1667, 0.6667, 0.3395], ["N", 0.3333, 1.0, 0.3395], ["N", 0.1667, 0.1667, 0.3395], ["N", 0.3333, 0.5, 0.3395], ["N", 0.5, 0.8333, 0.3395], ["N", 0.5, 0.3333, 0.3395], ["N", 0.6667, 0.6667, 0.3395], ["N", 0.8333, 1.0, 0.3395], ["N", 0.6667, 0.1667, 0.3395], ["N", 0.8333, 0.5, 0.3395], ["N", 0.0, 0.8333, 0.3395], ["N", 1.0, 0.3333, 0.3395], ["H", 0.3333, 1.0, 0.3192], ["H", 0.1667, 0.1667, 0.3192], ["H", 0.3333, 0.5, 0.3192], ["H", 0.5, 0.8333, 0.3192], ["H", 0.6667, 0.6667, 0.3192], ["H", 0.6667, 0.1667, 0.3192], ["H", 0.8333, 0.5, 0.3192], ["H", 0.0, 0.8333, 0.3192], ["H", 1.0, 0.3333, 0.3192], ["Ga", 0.0044, 0.4976, 0.9996], ["Ga", 0.1592, 0.8242, 0.9978], ["Ga", 0.0007, 0.006, 0.9992], ["Ga", 0.1644, 0.3353, 0.0093], ["Ga", 0.3322, 0.67, 0.9987], ["Ga", 0.3332, 0.1675, 0.9953], ["Ga", 0.4857, 0.4884, 0.998], ["Ga", 0.6693, 0.8293, 0.9968], ["Ga", 0.5005, 0.0004, 0.0049], ["Ga", 0.6636, 0.338, 0.9973], ["Ga", 0.8304, 0.6651, 0.006], ["Ga", 0.8226, 0.156, 0.9986], ["N", 0.1661, 0.666, 0.0134], ["N", 0.3283, 0.9968, 0.0106], ["N", 0.1711, 0.169, 0.0131], ["N", 0.3315, 0.5049, 0.0139], ["N", 0.5046, 0.8344, 0.0121], ["N", 0.4953, 0.3292, 0.012], ["N", 0.6578, 0.6569, 0.0122], ["N", 0.8304, 0.9947, 0.0127], ["N", 0.6636, 0.1715, 0.0128], ["N", 0.836, 0.4994, 0.0124], ["N", 0.9983, 0.8358, 0.0123], ["N", 0.9908, 0.3244, 0.0137], ["Ga", 0.167, 0.6669, 0.0514], ["Ga", 0.3314, 0.0, 0.0509], ["Ga", 0.168, 0.1647, 0.0522], ["Ga", 0.336, 0.5034, 0.0526], ["Ga", 0.5011, 0.8325, 0.0515], ["Ga", 0.4992, 0.3324, 0.0506], ["Ga", 0.6637, 0.6655, 0.0516], ["Ga", 0.8326, 0.999, 0.0511], ["Ga", 0.6674, 0.1689, 0.0517], ["Ga", 0.8334, 0.4981, 0.0518], ["Ga", 0.0013, 0.835, 0.0518], ["Ga", 0.9962, 0.332, 0.0526], ["N", 0.0, 0.5, 0.0645], ["N", 0.1667, 0.8333, 0.0645], ["N", 0.0, 0.0, 0.0645], ["N", 0.1667, 0.3333, 0.0645], ["N", 0.3333, 0.6667, 0.0645], ["N", 0.3333, 0.1667, 0.0645], ["N", 0.5, 0.5, 0.0645], ["N", 0.6667, 0.8333, 0.0645], ["N", 0.5, 0.0, 0.0645], ["N", 0.6667, 0.3333, 0.0645], ["N", 0.8333, 0.6667, 0.0645], ["N", 0.8333, 0.1667, 0.0645], ["Ga", 0.0, 0.5, 0.1036], ["Ga", 0.1667, 0.8333, 0.1036], ["Ga", 0.0, 0.0, 0.1036], ["Ga", 0.1667, 0.3333, 0.1036], ["Ga", 0.3333, 0.6667, 0.1036], ["Ga", 0.3333, 0.1667, 0.1036], ["Ga", 0.5, 0.5, 0.1036], ["Ga", 0.6667, 0.8333, 0.1036], ["Ga", 0.5, 0.0, 0.1036], ["Ga", 0.6667, 0.3333, 0.1036], ["Ga", 0.8333, 0.6667, 0.1036], ["Ga", 0.8333, 0.1667, 0.1036], ["N", 0.1667, 0.6667, 0.1163], ["N", 0.3333, 1.0, 0.1163], ["N", 0.1667, 0.1667, 0.1163], ["N", 0.3333, 0.5, 0.1163], ["N", 0.5, 0.8333, 0.1163], ["N", 0.5, 0.3333, 0.1163], ["N", 0.6667, 0.6667, 0.1163], ["N", 0.8333, 1.0, 0.1163], ["N", 0.6667, 0.1667, 0.1163], ["N", 0.8333, 0.5, 0.1163], ["N", 0.0, 0.8333, 0.1163], ["N", 1.0, 0.3333, 0.1163], ["Ga", 0.1667, 0.6667, 0.1554], ["Ga", 0.3333, 1.0, 0.1554], ["Ga", 0.1667, 0.1667, 0.1554], ["Ga", 0.3333, 0.5, 0.1554], ["Ga", 0.5, 0.8333, 0.1554], ["Ga", 0.5, 0.3333, 0.1554], ["Ga", 0.6667, 0.6667, 0.1554], ["Ga", 0.8333, 1.0, 0.1554], ["Ga", 0.6667, 0.1667, 0.1554], ["Ga", 0.8333, 0.5, 0.1554], ["Ga", 0.0, 0.8333, 0.1554], ["Ga", 1.0, 0.3333, 0.1554], ["N", 0.0, 0.5, 0.1681], ["N", 0.1667, 0.8333, 0.1681], ["N", 0.0, 0.0, 0.1681], ["N", 0.1667, 0.3333, 0.1681], ["N", 0.3333, 0.6667, 0.1681], ["N", 0.3333, 0.1667, 0.1681], ["N", 0.5, 0.5, 0.1681], ["N", 0.6667, 0.8333, 0.1681], ["N", 0.5, 0.0, 0.1681], ["N", 0.6667, 0.3333, 0.1681], ["N", 0.8333, 0.6667, 0.1681], ["N", 0.8333, 0.1667, 0.1681], ["Ga", 0.0, 0.5, 0.2071], ["Ga", 0.1667, 0.8333, 0.2071], ["Ga", 0.0, 0.0, 0.2071], ["Ga", 0.1667, 0.3333, 0.2071], ["Ga", 0.3333, 0.6667, 0.2071], ["Ga", 0.3333, 0.1667, 0.2071], ["Ga", 0.5, 0.5, 0.2071], ["Ga", 0.6667, 0.8333, 0.2071], ["Ga", 0.5, 0.0, 0.2071], ["Ga", 0.6667, 0.3333, 0.2071], ["Ga", 0.8333, 0.6667, 0.2071], ["Ga", 0.8333, 0.1667, 0.2071], ["N", 0.1667, 0.6667, 0.2199], ["N", 0.3333, 1.0, 0.2199], ["N", 0.1667, 0.1667, 0.2199], ["N", 0.3333, 0.5, 0.2199], ["N", 0.5, 0.8333, 0.2199], ["N", 0.5, 0.3333, 0.2199], ["N", 0.6667, 0.6667, 0.2199], ["N", 0.8333, 1.0, 0.2199], ["N", 0.6667, 0.1667, 0.2199], ["N", 0.8333, 0.5, 0.2199], ["N", 0.0, 0.8333, 0.2199], ["N", 1.0, 0.3333, 0.2199], ["H", 0.3333, 1.0, 0.2402], ["H", 0.1667, 0.1667, 0.2402], ["H", 0.3333, 0.5, 0.2402], ["H", 0.5, 0.8333, 0.2402], ["H", 0.6667, 0.6667, 0.2402], ["H", 0.6667, 0.1667, 0.2402], ["H", 0.8333, 0.5, 0.2402], ["H", 0.0, 0.8333, 0.2402], ["H", 1.0, 0.3333, 0.2402], ["Ca", 0.7157, 0.1719, 0.6746], ["Mg", 0.852, 0.2861, 0.7378], ["Ca", 0.0653, 0.437, 0.7836], ["O", 0.5067, 0.1011, 0.856], ["Ca", 0.3598, 0.1688, 0.6727], ["O", 0.2991, 0.5397, 0.6954], ["O", 0.2433, 0.6517, 0.7569], ["O", 0.6299, 0.4171, 0.8535], ["Mg", 0.3288, 0.2559, 0.7378], ["O", 0.7775, 0.1254, 0.9641], ["O", 0.3109, 0.4053, 0.8692], ["O", 0.6691, 0.7989, 0.6939], ["Mg", 0.9022, 0.5771, 0.7297], ["Ca", 0.8515, 0.3261, 0.942], ["Ca", 0.8373, 0.517, 0.6691], ["Ca", 0.3619, 0.0826, 0.782], ["Ca", 0.0051, 0.8963, 0.8743], ["Mg", 0.5046, 0.8447, 0.6163], ["O", 0.8259, 0.6621, 0.5956], ["O", 0.0583, 0.3458, 0.7348], ["Mg", 0.0965, 0.9576, 0.7392], ["O", 0.9994, 0.0057, 0.5951], ["Ca", 0.4112, 0.4354, 0.7949], ["O", 0.9431, 0.1705, 0.7833], ["Ca", 0.792, 0.631, 0.9275], ["O", 0.2141, 0.9535, 0.8947], ["Mg", 0.2591, 0.2414, 0.8494], ["O", 0.5076, 0.0079, 0.5969], ["Ca", 0.4211, 0.7555, 0.6745], ["O", 0.4241, 0.8755, 0.7092], ["O", 0.0127, 0.6478, 0.6419], ["O", 0.674, 0.7507, 0.751], ["Mg", 0.5885, 0.5502, 0.7463], ["O", 0.9358, 0.3878, 0.8638], ["Ca", 0.0354, 0.2623, 0.8786], ["Ca", 0.6909, 0.3018, 0.8818], ["Mg", 0.9892, 0.5387, 0.8899], ["O", 0.3412, 0.6875, 0.9631], ["O", 0.0203, 0.6981, 0.8646], ["O", 0.6858, 0.3329, 0.5954], ["O", 0.6719, 0.3726, 0.9618], ["O", 0.3867, 0.4456, 0.7493], ["O", 0.4844, 0.2636, 0.9033], ["Ca", 0.2452, 0.5575, 0.8477], ["O", 0.5374, 0.1817, 0.6925], ["O", 0.4192, 0.4475, 0.9638], ["O", 0.6752, 0.1042, 0.7411], ["O", 0.856, 0.4356, 0.7593], ["O", 0.6562, 0.0068, 0.6429], ["Ca", 0.0945, 0.7466, 0.7778], ["O", 0.2693, 0.9479, 0.7422], ["O", 0.5443, 0.8802, 0.8043], ["O", 0.1766, 0.1267, 0.763], ["Mg", 0.3322, 0.9783, 0.613], ["Ca", 0.9897, 0.8331, 0.6212], ["Mg", 0.7028, 0.8713, 0.6579], ["O", 0.2433, 0.2114, 0.7025], ["O", 0.1657, 0.8398, 0.5954], ["O", 0.6838, 0.7974, 0.9618], ["O", 0.3473, 0.1582, 0.5992], ["Mg", 0.3942, 0.0905, 0.8859], ["O", 0.8295, 0.3703, 0.7043], ["O", 0.0665, 0.108, 0.8526], ["O", 0.5988, 0.2066, 0.7995], ["O", 0.3414, 0.2238, 0.8174], ["Mg", 0.5265, 0.2495, 0.8309], ["Mg", 0.1673, 0.6839, 0.6131], ["O", 0.9981, 0.221, 0.9207], ["Mg", 0.6647, 0.3572, 0.7739], ["O", 0.0737, 0.6598, 0.7051], ["Mg", 0.8073, 0.7914, 0.7219], ["Mg", 0.8316, 0.9957, 0.6106], ["Mg", 0.251, 0.359, 0.6796], ["Mg", 0.0254, 0.1606, 0.7484], ["O", 0.3043, 0.7794, 0.8528], ["O", 0.3247, 0.1672, 0.9588], ["Ca", 0.9892, 0.3349, 0.6222], ["Mg", 0.475, 0.0624, 0.7257], ["Mg", 0.5034, 0.4334, 0.8831], ["O", 0.2903, 0.8768, 0.8029], ["O", 0.6663, 0.8324, 0.5962], ["O", 0.1228, 0.7885, 0.9626], ["O", 0.3342, 0.681, 0.5968], ["Ca", 0.3501, 0.5156, 0.6192], ["O", 0.5084, 0.2561, 0.7455], ["O", 0.8845, 0.9384, 0.6447], ["Mg", 0.5026, 0.3424, 0.9406], ["O", 0.8372, 0.1619, 0.5962], ["O", 0.0654, 0.286, 0.6635], ["O", 0.0025, 0.8406, 0.8096], ["Mg", 0.6418, 0.3407, 0.7154], ["Ca", 0.0225, 0.0651, 0.6792], ["O", 0.1758, 0.0023, 0.6518], ["O", 0.6391, 0.5146, 0.7829], ["Ca", 0.5295, 0.3545, 0.619], ["Mg", 0.1402, 0.7734, 0.8306], ["O", 0.7936, 0.3297, 0.6425], ["Ca", 0.8679, 0.5186, 0.8367], ["O", 0.166, 0.6326, 0.9083], ["Ca", 0.4892, 0.6458, 0.9401], ["O", 0.705, 0.5456, 0.7133], ["O", 0.9196, 0.8585, 0.915], ["Ca", 0.172, 0.164, 0.6197], ["O", 0.5086, 0.5077, 0.5953], ["Ca", 0.1365, 0.9572, 0.9371], ["Ca", 0.1658, 0.8086, 0.6689], ["O", 0.8264, 0.4616, 0.9112], ["Ca", 0.5694, 0.5701, 0.6749], ["O", 0.3266, 0.824, 0.6406], ["Ca", 0.848, 0.9955, 0.9384], ["O", 0.5745, 0.5402, 0.9155], ["Mg", 0.6652, 0.666, 0.6135], ["O", 0.0308, 0.0509, 0.9642], ["O", 0.0325, 0.4757, 0.965], ["O", 0.5358, 0.7005, 0.6427], ["Ca", 0.0657, 0.0733, 0.8061], ["O", 0.9553, 0.9952, 0.722], ["Mg", 0.3585, 0.7312, 0.7916], ["Mg", 0.8435, 0.5068, 0.6131], ["O", 0.2889, 0.5347, 0.806], ["Mg", 0.4465, 0.9337, 0.8314], ["Mg", 0.247, 0.7719, 0.7276], ["Mg", 0.2101, 0.7833, 0.8845], ["Ca", 0.0565, 0.4462, 0.6935], ["Ca", 0.7983, 0.7409, 0.7847], ["O", 0.6966, 0.5489, 0.6431], ["O", 0.1693, 0.3391, 0.5983], ["Mg", 0.2651, 0.5076, 0.7354], ["Ca", 0.6077, 0.8808, 0.7301], ["O", 0.0508, 0.5905, 0.8107], ["O", 0.9447, 0.7586, 0.7469], ["Mg", 0.681, 0.1654, 0.6135], ["Mg", 0.1662, 0.649, 0.9466], ["Ca", 0.7043, 0.0824, 0.7879], ["O", 0.0104, 0.5112, 0.5963], ["O", 0.3777, 0.3619, 0.6519], ["Ca", 0.1751, 0.2704, 0.9479]]}, "definitions": "The barrier for holes is the channel's valence edge less the insulator's, and that for electrons is the insulator's conduction edge less the channel's. By our own rule, the glass's valence edge passes over one filled level for every 20 anions, which in oxides usually puts it 0.2 to 0.7 eV under the highest, and with nitrogen can put it further. Its conduction edge passes over up to as many empty levels that are spread over fewer than ten atoms.", "run_times": ["r²SCAN and HSE06 on the channel's crystal (4 atoms): 11 s on 16 vCPUs (Intel Xeon).", "melt, quench and vibrations of the glass with PET-MAD, 6 runs (120 atoms): 2,224 to 3,639 s each on 4 vCPUs (AMD EPYC).", "r²SCAN relaxation of the glass in the DFT code, 6 runs (120 atoms): 100 to 439 s each on 16 vCPUs (AMD EPYC, Intel Xeon).", "levels of the glass in the DFT code, once with HSE06 and twice with dielectric-dependent PBE0, 6 runs (120 atoms): 294 to 620 s each on 16 vCPUs (AMD EPYC).", "melt and quench of the insulator on the channel with PET-MAD, 10 runs (305 atoms): 1,133 to 4,837 s each on 16 vCPUs (AMD EPYC, Intel Xeon).", "r²SCAN relaxation of the stack in the DFT code, 10 runs (395 atoms): 416 to 1,172 s each on 16 vCPUs (AMD EPYC, Intel Xeon)."]}